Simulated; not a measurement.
{"formula": "Sc3Cu3Ge2Si", "space_group": "P-62m", "property": "optical response and colour of a metal", "method": {"name": "r²SCAN", "program": "dft", "known_error": "In our tests on 21 metals, its reflectance near 633 nm missed the measured one by 4 percentage points in the median, but by 19 to 28 in copper, TiN and AuAl₂, and in an earlier test by 38 in VN."}, "notes": ["The spectrum is that of independent particles, without local fields or spin–orbit coupling. The free electrons' damping isn't calculated, but taken as 0.1 eV. The transitions between bands are smeared by 0.1 eV, and their lifetimes, which would smooth peaks and dips, are left out.", "A reflectance is a flat surface's at normal incidence, and the colour is that of its mirror reflection in daylight. They and ε are means over polarisations. The film is free-standing and has that mean ε, and the sunlight is AM1.5G. The sphere is far smaller than the wavelength, and a value for a range is a mean over photon energy.", "r²SCAN puts the filled d bands of Cu too high, so any transitions from them begin too low, in a true metal by some tenths of an eV.", "The lowest plasmon is taken as the first energy at which ε₁ rises through zero with an ε₂ under 2, or under 5 if that zero is sharp. The strongest peak of energy loss can lie far higher. Over 8 eV ε₁ often grazes zero, so the plasmon can be many eV wide, and another zero could have counted. Its energy hasn't been tested against measurement."], "structure": {"cell": {"a": 6.47, "c": 3.931}, "sites": [["Sc", "3f", 0.4272, 0, 0], ["Cu", "3g", 0.7644, 0, 0.5], ["Ge", "2d", "1/3", "2/3", 0.5], ["Si", "1a", 0, 0, 0]], "relaxed_in": "r²SCAN", "starting_structure": "a calculated one from the Open Quantum Materials Database"}, "values": {"unscreened_plasma_energy_of_free_electrons_eV": 1.81, "least_unscreened_plasma_energy_over_polarisations_eV": 1.46, "polarisation_of_plasmon_and_onset": "along c", "lowest_plasmon_eV": 16.63, "interband_onset_eV": null, "reflectance_percent": {"450 nm": 45, "550 nm": 48, "633 nm": 48, "650 nm": 49}, "permittivity_at_633_nm": {"ε1": 6.6, "ε2": 19}, "interband_ε2": {"0.5 eV": 22, "0.75 eV": 25, "1 eV": 28, "1.25 eV": 27, "1.5 eV": 22, "2 eV": 18, "3 eV": 16, "5 eV": 11}, "colour_CIELAB": {"L*": 74, "a*": 0, "b*": 2, "C*": 2}, "sunlight_absorbed_by_an_opaque_piece_percent": 50, "daylight_through_a_10_nm_film_percent": 25, "width_of_hyperbolic_range_eV": 0.0, "absorption_of_a_small_sphere_in_water_um2_per_um3": {"400 to 700 nm": 13, "700 to 1350 nm": 4.5}, "mean_interband_ε2_from_800_to_2500_nm": 25}, "ground_state": {"method": "r²SCAN", "program": "dft", "energy_above_hull_meV_per_atom": 0, "magnetic_order": "none"}, "notes_on_the_results": {"notes": ["The free electrons' plasma energy is 1.81 eV (1.5 across c and 2.4 along c). The plasmon is given for light polarised along c, where the crystal conducts best. That polarisation's ε₁ first rises through zero at 0.49 eV, but with an ε₂ of 27 that is too damped to count as a plasmon. The lowest zero that is sharp, or has little loss, is the plasmon at 16.63 eV.", "Up to 8 eV, the mean ε₂ of the transitions between bands has a local peak of 28 at 1.1 eV. For light polarised along c, the ε₂ of the transitions between bands is already over 1 at 0.3 eV, the lowest energy that is looked at, so no onset is given. A clear window, in which it stays under 1 just above the plasmon, is looked for only where the plasmon lies under 5 eV.", "The absorption of a small sphere of it in water has no strong, clear peak between 0.5 and 5 eV, but rises to 46 μm² per μm³ by 5 eV. The sphere's plasmon needs ε₁ near −3.5 and a small ε₂.", "From 3.93 eV to 4.41 eV, ε₁ is negative for one polarisation and positive for another, and that is the widest of several such stretches. But to count as hyperbolic it has to be larger in size than ε₂ in both, and no such range is 0.05 eV wide. Within that stretch it comes nearest at 4.12 eV, where ε is −1.2 + 11i across c and 2.2 + 15i along c."]}, "run_times": {"this_property": ["r²SCAN single point with independent-particle optics (9 atoms, 539 k-points, 121 bands, k·p interpolation between the k-points): 85 s on 4 vCPUs (AMD EPYC)."]}}